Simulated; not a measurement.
{"material": "amorphous Ge₂₂Se₆₃S₁₅", "family": "selector and phase-change alloys", "design": {"base": "Se", "second": "Ge", "second_percent": 22, "third": "S", "third_percent": 15, "fourth": null, "fourth_percent": 0}, "nominal_atomic_percent": {"Ge": 22.0, "S": 15.0, "Se": 63.0}, "method": "One cell of this glass, which learned potentials quenched from the melt and DFT then relaxed. One cell's values scatter about the glass's. The melts were cooled under a load, which was chosen to bring six trial glasses near their measured densities. So fast a quench leaves more disorder than a real glass has, and the composition may really crystallise or unmix. VASP then calculated the cells in r²SCAN+rVV10 at one k-point, without spin. A cell counts as relaxed if no force is over 0.15 eV/Å. A learned potential proposes how the ions follow a strain or a field, and directions in which it slides are pinned. That can leave one cell's modulus a fifth too high. The moduli are Voigt's averages, an upper bound. Neighbours are counted within 0.4 Å of the sum of their covalent radii but not across four-membered rings, and their means are over the atoms. The mean bond length averages each kind of bond's median. The formation energy is from the elements' crystals and molecules, whose runs had their own cutoff and k-meshes, with no correction. The electrons' responses are plain r²SCAN's. The spectrum is of independent electrons on a finer mesh, with the empty bands raised by HSE06's shift. Tauc's line is fitted where α is 100,000 to 400,000 per cm. The index is at 1550 nm, from that spectrum alone. The index leaves out the defects' absorption, below the Tauc gap or under 0.25 eV in r²SCAN. A nearly gapless cell's index can be a fifth from the others'.", "check_against_measurements": {"summary": "Against measurements on chalcogenide films and glasses, this method's mean error, and its root-mean-square error in a change, were: density 3% low and 4% (32 cases, and 1 with no value); Young's modulus 14% low and 20% (32 cases); index 7% high and 11% (18 cases); dielectric constant κ 4% high and 24% (8 cases, and 2 with no value); Tauc gap 22% low and 29% (27 cases). Over amorphous materials of all sorts, they were 1% high and 2% for 50 bond lengths, and 1% high and 13% for 53 coordination numbers. Between like materials the Tauc gap did no better than predicting no change. There were too few cases to judge dielectric constant κ. No formation energy or thermal conductivity was compared.", "properties": {"density": {"bar": "met", "least_change_taken_as_resolved": "10%"}, "Young's modulus": {"bar": "missed, with an error in a change of 20%, against a bar of 13% and 44% for predicting no change", "least_change_taken_as_resolved": "22%"}, "refractive index": {"bar": "missed, with an error in a change of 11%, against a bar of 3.5% and 22% for predicting no change", "least_change_taken_as_resolved": "13%"}, "mean bond length": {"bar": "missed, with an error in a change of 2.7% among films, against a bar of 2% and 22% for predicting no change", "least_change_taken_as_resolved": "4%"}, "mean coordination number": {"bar": "missed, with an error in a change of 13% (15% among films), against a bar of 10% and 69% for predicting no change", "least_change_taken_as_resolved": "17%"}}, "failed": {"Tauc gap, between like materials": "an error in a change of 29%, against a bar of 9% and 24% for predicting no change"}}, "atoms_in_the_cell": {"Ge": 22, "S": 15, "Se": 63}, "density_g_per_cm3": 3.791, "youngs_modulus_gpa": 11.555, "mean_coordination": 2.44, "mean_bond_length_angstrom": 2.338, "formation_energy_ev_per_atom": -0.132, "bulk_modulus_gpa": 10.01, "shear_modulus_gpa": 4.418, "failures": [], "structure_from_the_learned_potential": {"cubic_cell_side_angstrom": 14.499, "positions_angstrom": {"Ge": [[2.651, 4.078, 10.57], [7.533, 0.628, 4.602], [9.671, 1.898, 13.055], [13.759, 10.851, 7.07], [10.984, 11.475, 8.722], [0.936, 13.574, 5.281], [6.05, 12.283, 3.854], [4.59, 1.127, 11.274], [13.403, 1.683, 6.466], [10.596, 14.491, 10.477], [11.328, 9.394, 1.595], [10.078, 7.02, 11.998], [10.972, 8.806, 6.636], [6.063, 3.658, 4.706], [1.586, 1.983, 13.11], [2.384, 9.515, 0.53], [9.952, 7.644, 4.07], [13.944, 11.051, 0.192], [5.193, 9.305, 5.133], [3.058, 3.894, 6.791], [8.393, 7.697, 0.85], [4.138, 6.623, 4.968]], "S": [[3.08, 14.065, 4.829], [3.455, 8.502, 3.983], [6.684, 10.167, 3.748], [5.926, 7.415, 6.059], [11.959, 12.132, 6.844], [0.815, 10.421, 1.842], [11.725, 7.511, 2.717], [6.703, 13.366, 5.697], [9.167, 9.755, 1.168], [5.802, 1.708, 3.679], [9.275, 1.732, 10.857], [10.006, 9.476, 8.52], [1.183, 7.24, 10.161], [6.563, 1.471, 14.409], [13.202, 8.722, 6.673]], "Se": [[8.811, 6.065, 10.214], [13.983, 3.872, 1.433], [9.305, 13.1, 9.053], [8.915, 14.255, 2.9], [10.35, 6.58, 6.151], [9.61, 9.348, 12.063], [5.318, 0.225, 9.173], [6.255, 0.152, 12.695], [0.817, 11.71, 12.878], [1.814, 14.098, 0.903], [1.564, 9.47, 12.782], [12.326, 6.412, 11.668], [2.356, 6.123, 6.406], [3.841, 11.735, 10.881], [12.152, 2.491, 8.325], [0.148, 11.245, 9.24], [11.797, 2.916, 13.266], [5.407, 3.662, 6.993], [14.353, 5.936, 8.854], [5.761, 9.865, 13.743], [9.556, 14.2, 13.942], [14.433, 3.586, 5.427], [2.573, 1.526, 1.981], [12.613, 11.305, 10.479], [4.582, 9.671, 9.906], [11.811, 3.209, 1.156], [0.659, 3.795, 11.874], [2.346, 0.418, 11.491], [3.175, 6.35, 10.084], [12.106, 0.568, 4.811], [14.048, 0.045, 3.583], [12.45, 12.681, 0.944], [14.496, 0.624, 14.256], [12.567, 7.262, 9.428], [7.872, 3.203, 13.891], [3.657, 12.37, 3.477], [12.737, 0.84, 9.889], [2.799, 7.25, 1.124], [3.585, 13.149, 9.045], [8.704, 2.028, 6.106], [1.436, 6.211, 14.013], [0.424, 0.072, 7.34], [3.32, 2.713, 0.084], [11.888, 11.358, 2.84], [6.126, 7.726, 0.115], [7.015, 13.268, 1.918], [2.035, 2.675, 5.005], [2.056, 2.84, 8.651], [13.868, 6.117, 0.572], [6.079, 10.431, 8.299], [9.775, 6.12, 14.189], [4.456, 10.928, 6.66], [8.049, 6.738, 3.026], [9.933, 9.907, 4.826], [6.906, 6.941, 11.222], [4.747, 5.033, 3.318], [0.895, 11.197, 5.433], [11.205, 13.325, 12.471], [4.268, 10.945, 0.754], [8.439, 3.944, 4.72], [12.591, 9.183, 14.101], [7.387, 9.248, 11.103], [4.746, 3.489, 11.508]]}}, "structure_relaxed_by_dft": {"cubic_cell_side_angstrom": 14.565, "positions_angstrom": {"Ge": [[2.595, 4.162, 10.622], [7.49, 0.718, 4.533], [9.717, 1.884, 13.084], [13.834, 10.913, 7.118], [11.082, 11.548, 8.801], [1.005, 13.589, 5.335], [6.062, 12.363, 3.814], [4.509, 1.131, 11.271], [13.544, 1.624, 6.503], [10.701, 14.547, 10.536], [11.345, 9.509, 1.639], [10.221, 6.907, 12.197], [11.038, 8.88, 6.712], [6.067, 3.776, 4.738], [1.572, 1.979, 13.141], [2.371, 9.517, 0.466], [9.962, 7.756, 4.135], [14.02, 11.116, 0.253], [5.224, 9.422, 5.135], [3.089, 3.979, 6.821], [8.429, 7.758, 0.893], [4.125, 6.741, 5.001]], "S": [[3.135, 14.099, 4.822], [3.468, 8.618, 3.987], [6.732, 10.245, 3.714], [5.902, 7.533, 6.127], [12.032, 12.203, 6.897], [0.853, 10.412, 1.863], [11.751, 7.638, 2.797], [6.724, 13.483, 5.63], [9.169, 9.831, 1.211], [5.7, 1.818, 3.738], [9.397, 1.755, 10.861], [10.092, 9.545, 8.612], [1.295, 7.42, 10.036], [6.619, 1.409, 14.375], [13.267, 8.778, 6.745]], "Se": [[8.981, 5.842, 10.455], [14.05, 3.814, 1.435], [9.376, 13.136, 9.153], [8.778, 14.475, 2.72], [10.365, 6.664, 6.209], [9.622, 9.221, 12.211], [5.247, 0.127, 9.205], [6.251, 0.169, 12.604], [0.806, 11.764, 12.973], [1.839, 14.122, 0.872], [1.492, 9.499, 12.806], [12.534, 6.549, 11.909], [2.322, 6.187, 6.403], [3.76, 11.736, 10.906], [12.288, 2.448, 8.366], [0.158, 11.279, 9.287], [11.831, 2.908, 13.312], [5.448, 3.831, 7.038], [14.436, 6.015, 8.943], [5.709, 9.783, 13.719], [9.54, 14.223, 13.907], [14.557, 3.504, 5.394], [2.623, 1.481, 1.932], [12.713, 11.4, 10.56], [4.463, 9.682, 9.875], [11.876, 3.182, 1.151], [0.6, 3.777, 11.892], [2.28, 0.385, 11.525], [3.239, 6.404, 10.161], [12.259, 0.502, 4.834], [14.211, 14.565, 3.617], [12.534, 12.769, 1.003], [0.009, 0.604, 14.334], [12.676, 7.32, 9.63], [7.884, 3.173, 13.879], [3.659, 12.362, 3.506], [12.85, 0.803, 9.941], [2.868, 7.25, 0.99], [3.471, 13.171, 9.083], [8.721, 2.082, 6.027], [1.399, 6.208, 14.039], [0.514, 0.049, 7.389], [3.382, 2.625, 0.008], [11.872, 11.483, 2.89], [6.178, 7.706, 0.109], [6.851, 13.443, 1.844], [2.142, 2.683, 5.049], [2.058, 2.938, 8.675], [13.969, 6.108, 0.668], [6.047, 10.469, 8.382], [9.836, 6.117, 14.415], [4.551, 11.09, 6.664], [8.03, 6.88, 3.113], [9.958, 10.013, 4.937], [7.028, 6.776, 11.324], [4.752, 5.156, 3.344], [0.959, 11.211, 5.52], [11.315, 13.42, 12.553], [4.291, 10.913, 0.688], [8.454, 4.019, 4.66], [12.622, 9.265, 14.226], [7.51, 9.06, 11.1], [4.679, 3.493, 11.555]]}}, "run_times": ["melt and quench on a learned NEP in LAMMPS, and an anneal on PET-MAD-S 1.6, 6 runs (100 atoms): 1,130 to 1,175 s each on 4 vCPUs (AMD EPYC).", "r²SCAN+rVV10 relaxation in VASP, 6 runs (100 atoms): 363 to 591 s each on 16 vCPUs (AMD EPYC, Intel Xeon).", "r²SCAN response to a field in VASP, 4 runs (100 atoms): 977 to 5,032 s each on 16 vCPUs (AMD EPYC, Intel Xeon).", "r²SCAN+rVV10 force constants in VASP, 4 runs (100 atoms): 778 to 1,105 s each on 16 vCPUs (AMD EPYC).", "r²SCAN+rVV10 elastic constants in VASP, 6 runs (100 atoms): 932 to 3,143 s each on 16 vCPUs (AMD EPYC, Intel Xeon).", "HSE06 levels in VASP, 4 runs (100 atoms): 205 to 420 s each on 16 vCPUs (AMD EPYC, Intel Xeon).", "r²SCAN optical spectrum in VASP, 4 runs (100 atoms): 517 to 1,220 s each on 16 vCPUs (AMD EPYC)."]}